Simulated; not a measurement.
{"formula": "Cs2Hg3Cl8", "space_group": "C2/m", "property": "band gap", "method": {"name": "HSE06, without phonons or spin–orbit coupling, but for the values that name the coupling", "program": "dft"}, "notes": ["HSE06's band edges were sought on its k-mesh, at points where the ground state's bands lie at or near their edges, and where its own levels pointed to a narrower gap. So a place that symmetry doesn't fix is usually taken from those bands, and is only rough.", "The change that spin–orbit coupling makes to the gap is from HSE06 made self-consistent with it.", "Coordinates of k are in the reciprocal axes of the conventional cell."], "caution": "The crystal's structure or ground state is in some doubt; see the notes after the results.", "structure": {"cell": {"a": 15.629, "b": 10.319, "c": 5.671, "beta": 106.57}, "sites": [["Cs", "4i", 0.2644, 0, 0.9811], ["Hg", "2a", 0, 0, 0], ["Hg", "4h", 0, 0.3062, 0.5], ["Cl", "4i", 0.1103, 0, 0.3791], ["Cl", "4i", 0.3987, 0, 0.595], ["Cl", "8j", 0.0989, 0.2345, 0.8856]], "relaxed_in": "r²SCAN+rVV10", "starting_structure": "a calculated one from the Alexandria database"}, "values": {"band_gap_eV": 4.19, "gap_type": "indirect", "valence_top_at": "near k = (0, 0.4, 0)", "conduction_bottom_at": "Γ", "least_direct_gap_eV": 4.32, "least_direct_gap_at": "near k = (0, 0.13, 0)", "band_gap_with_spin_orbit_eV": 4.16, "least_direct_gap_with_spin_orbit_eV": 4.29}, "ground_state": {"method": "r²SCAN+rVV10", "program": "dft", "energy_above_hull_meV_per_atom": 49, "band_gap_eV": 3.31, "band_gap_with_spin_orbit_eV": 3.28, "magnetic_order": "none"}, "notes_on_the_results": {"notes": ["At their nearest, the two edges' k-points lie 0.24 Å⁻¹ apart.", "The remaining notes are on the crystal's structure and ground state.", "The crystal's relaxation moved far from the starting structure."], "on_the_method": {"known_error": "In our tests on ten ionic halides to which it gave 4 to 6 eV, HSE06 was 1.1 to 2.6 eV narrower than the measured band gap."}}, "run_times": {"this_property": ["HSE06 single point with band energies, 2 runs (13 atoms): 8 s (9 k-points, bands at 2 k-points) and 30 s (12 k-points, bands at 6 k-points) on 16 vCPUs.", "HSE06+SOC single point with band energies (13 atoms, 9 k-points, bands at 2 k-points): 81 s on 16 vCPUs (Intel Xeon).", "Together these used 32 vCPU-minutes."]}}